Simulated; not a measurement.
{"formula": "HfSi2O6", "space_group": "C2/c", "property": "spin–orbit splittings at the band edges", "method": {"name": "r²SCAN with spin–orbit coupling", "program": "dft", "known_error": "In our tests on 11 semiconductors with no atom heavier than tellurium, r²SCAN's split-off energies were typically 5% under the measured ones (in Carrier and Wei, arXiv:cond-mat/0403409), while its gaps are usually too narrow, and its spin splittings have had only one test against measurement (Sakano et al., arXiv:1205.3005)."}, "notes": ["The bands, and so the gap, were made self-consistent with spin–orbit coupling, with no atom moved.", "The crystal has an inversion, which with time reversal keeps every level twofold, so no band's spins are split.", "Coordinates of k are in the reciprocal axes of the conventional cell.", "The remaining notes are on the crystal's structure and ground state.", "The gap in r²SCAN is typically 20 to 30% too narrow, by our tests."], "structure": {"cell": {"a": 9.849, "b": 9.136, "c": 5.369, "beta": 109.33}, "sites": [["Hf", "4e", 0, 0.1151, 0.25], ["Si", "8f", 0.2007, 0.4197, 0.2424], ["O", "8f", 0.1218, 0.0649, 0.6415], ["O", "8f", 0.1444, 0.2534, 0.2117], ["O", "8f", 0.1441, 0.4996, 0.9586]], "relaxed_in": "r²SCAN", "starting_structure": "a calculated one from the Alexandria database"}, "values": {"r²SCAN_gap_without_the_coupling_eV": 6.21, "r²SCAN_gap_with_the_coupling_eV": 6.19, "valence_top_at": "zone-boundary point k = (1, 0, 0)", "conduction_bottom_at": "near k = (0.38, 0.19, −0.35)", "valence_spin_splitting_meV": 0, "valence_spin_splitting_coefficient_α_eV_Å": 0, "conduction_spin_splitting_meV": 0, "conduction_spin_splitting_coefficient_α_eV_Å": 0}, "ground_state": {"method": "r²SCAN", "program": "dft", "energy_above_hull_meV_per_atom": 50, "magnetic_order": "none"}, "notes_on_the_results": {"notes": ["Without the coupling, neither edge is a threefold level that lies clear of the other bands, so no split-off energy is given."]}, "run_times": {"this_property": ["r²SCAN+SOC single point with band energies (18 atoms, 45 k-points, with a search for the band edges): 4.8 min on 16 vCPUs (AMD EPYC)."]}}